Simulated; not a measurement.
{"material": "amorphous SiO₂/largely crystalline HfO₂ with an oxide layer of 50% Ge and 50% Sr, at 3.6×10¹⁴ cations/cm²", "family": "thinner and thicker dipole layers between amorphous silica and largely crystalline hafnia", "design": {"dopant": "Sr", "codopant": "Ge", "share": 50, "cations": 4}, "added_cations_1e14_per_cm2": {"Ge": 1.81, "Sr": 1.81}, "method": "Learned potentials made this structure. NEP89 quenched the two films, and PET-MAD relaxed them, and then, with every mass set to 25 u, melted the middle of the stack at 5000 K, held it at 3200 K for 4.5 ps, cooled it to 1400 K in 9 ps and then to 100 K, and relaxed it. r²SCAN at 500 eV (PAW, Γ point, dipole correction) then relaxed it for up to 12 steps, towards 0.12 eV/Å. Atoms tagged 0 stayed where the potentials put them, and those tagged 2 moved as one body. The undoped stacks' and crystalline oxides' values were calculated beforehand in the DFT code, with the same PAW files. A threshold shift is the vacuum step of a blank, which is the same stack with a layer of HfO₂, less this stack's. The blank's layer has as many cations as this one. What HSE06 adds to the blank is taken from a blank with eight. No cell was tested for whether bonds still join the silica to the hafnia.", "check_against_measurements": "At this dose the method failed its check. With La, Al and Y, mean shifts from the blank were 0.165 V off, where predicting no shift gives 0.166, though the three came out in the measured order. From the stack with no layer, which wasn't the check's zero, they were 0.05 V off. The measured values were interpolated or scaled from other doses, and the other elements and quantities are unchecked at this one. No measured shift was compared for Ge. Measured with Sr alone, in other stacks: the most negative of five caps of unknown dose (Kirsch et al., Applied Physics Letters, 2008), whose shifts were 0.25 to 0.6 V in size (Sivasubramani et al., VLSI Symposium 2007).", "limits": "There is no silicon channel, gate metal or fixed charge, and the layer was put at the interface by hand. The potentials have no explicit long-range electrostatics. PET-MAD's energies favour large dipoles more than r²SCAN's do, so it probably exaggerates differences between layers. The slab's free faces can set its gap. The melt's height is fixed by an assumed volume for each oxide, which the added thickness mostly repeats.", "note": "This is one small glass. Its step scatters from glass to glass by 0.6 to 1.2 V, depending on the layer, so only the mean of many is a prediction. A state's shares are as the DFT code divides it among the atoms, and another division would give other shares.", "zero_of_the_shifts": "The blank only adds HfO₂ to HfO₂, which should shift nothing, yet its vacuum step lies 0.21 ± 0.05 V from that of the stack with no layer, for an unknown cause. So the zero of these shifts is unsure by about that much, and those from the blank were mostly more negative than the measured ones.", "threshold_shift_of_all_cells_V": {"mean": -0.44, "standard_error": 0.072, "cells": 128, "mean_from_the_stack_with_no_layer": -0.226}, "r2SCAN": {"vacuum_step_hafnia_less_silica_eV": -2.043, "slab_gap_eV": 3.948, "highest_filled_state_shares": {"O": 0.94, "Si": 0.04, "Hf": 0.0, "Sr": 0.01, "Ge": 0.0}, "lowest_empty_state_shares": {"O": 0.44, "Si": 0.0, "Hf": 0.53, "Sr": 0.01, "Ge": 0.02}, "threshold_shift_V": 0.225, "largest_force_left_eV_per_angstrom": 0.427, "dopants": {"Ge": {"effective_coordination_number": 3.96, "oxygen_bond_angstrom": 1.769, "share_of_its_oxygens_on_Si": 0.29, "share_of_its_oxygens_on_Hf": 0.71}, "Sr": {"effective_coordination_number": 5.16, "oxygen_bond_angstrom": 2.575, "share_of_its_oxygens_on_Si": 0.42, "share_of_its_oxygens_on_Hf": 0.58}}, "Si_O_Si_bridges": 47, "oxygens_on_one_Si": 4, "O_O_bonds": 0}, "structure_from_the_learned_potentials": {"cell_angstrom": [10.5, 10.5, 28.0], "elements": "O O O Si O O Si Si O O O O O O Si O O Si Si O O O Si O O Si Si Si Si O O O Si Si O O O O O O O O O Si O Si O O O O O O Si Si Si O Si O Si O Si O O Si O Si Si O O O O O O O Hf Hf O O O Hf O O O Hf O Hf Hf O O O O Hf O Hf O O Hf O Hf O Hf O O Hf O Hf O O O O O O Hf O O O O Hf Hf Hf O O O O O Hf O Hf O O O Hf Hf Hf O O Hf O Hf O O O O O O O Sr O O Sr Ge O Ge O", "tags": "0101010001001100011110011111000000101000011100110011001110000000111100112121111221111222211111112111122221221222211122112221111212112112212211211111111111", "positions_angstrom": [[1.491, 1.993, 8.838], [2.588, 4.151, 10.375], [9.067, 2.102, 5.332], [4.811, 9.138, 11.758], [9.126, 8.83, 7.49], [0.673, 3.912, 12.145], [10.117, 4.784, 8.214], [3.852, 3.66, 6.501], [1.049, 8.034, 7.556], [4.98, 8.457, 10.278], [8.272, 7.332, 5.489], [5.706, 0.946, 8.059], [7.239, 2.204, 9.722], [0.286, 10.266, 8.542], [5.2, 6.271, 7.116], [8.322, 10.027, 5.294], [3.523, 3.583, 8.061], [0.492, 0.939, 9.601], [2.301, 4.024, 11.98], [3.372, 4.06, 13.263], [9.068, 9.239, 11.96], [2.605, 4.09, 5.589], [10.39, 8.672, 8.492], [0.775, 0.003, 10.958], [9.588, 6.032, 12.28], [8.396, 2.252, 10.866], [7.713, 10.056, 11.47], [9.879, 4.714, 11.474], [1.323, 4.971, 5.963], [8.034, 4.657, 5.686], [4.728, 7.453, 6.11], [4.507, 6.543, 8.563], [7.152, 0.854, 8.81], [3.943, 8.838, 6.406], [2.607, 7.55, 10.204], [4.949, 4.838, 6.411], [10.123, 4.84, 9.822], [9.481, 3.463, 7.51], [6.614, 1.457, 5.613], [8.233, 0.871, 7.591], [0.058, 4.29, 5.224], [7.492, 10.113, 9.837], [2.515, 2.192, 11.992], [3.891, 7.878, 9.231], [1.112, 4.947, 7.591], [1.286, 8.006, 5.944], [9.736, 1.815, 10.069], [4.05, 2.031, 10.029], [4.82, 10.1, 5.979], [6.773, 6.34, 7.377], [8.614, 3.655, 11.584], [10.261, 8.129, 9.979], [9.26, 3.594, 5.892], [5.319, 1.043, 6.469], [2.842, 2.912, 9.332], [5.756, 9.267, 16.606], [3.935, 1.525, 11.559], [9.29, 6.03, 7.574], [9.034, 8.709, 5.865], [0.013, 8.662, 5.216], [8.076, 6.075, 6.493], [2.578, 8.879, 5.555], [1.52, 6.485, 5.466], [8.101, 0.973, 5.968], [6.392, 9.394, 12.135], [2.415, 7.41, 11.812], [0.05, 9.081, 11.273], [1.071, 8.277, 12.26], [3.565, 8.89, 7.984], [4.25, 2.17, 6.073], [3.865, 10.417, 11.495], [7.989, 1.085, 11.943], [6.843, 5.416, 22.078], [8.102, 7.648, 17.858], [4.131, 5.653, 22.178], [4.617, 9.204, 18.475], [2.217, 10.163, 15.102], [2.825, 5.559, 16.772], [9.709, 3.611, 17.624], [4.248, 1.75, 22.217], [8.155, 0.301, 22.22], [4.723, 9.899, 13.991], [1.534, 4.228, 15.089], [8.885, 5.676, 18.287], [0.328, 8.806, 16.767], [6.913, 7.343, 21.392], [1.349, 3.609, 20.609], [5.21, 7.366, 22.611], [10.429, 3.533, 22.197], [0.029, 7.355, 18.945], [3.503, 0.48, 17.838], [2.983, 5.54, 14.606], [4.723, 6.798, 15.177], [3.558, 8.648, 15.042], [8.257, 1.311, 19.834], [3.068, 8.607, 17.089], [9.506, 9.123, 22.013], [2.505, 6.746, 19.162], [3.898, 5.397, 18.485], [7.514, 5.477, 16.772], [5.028, 1.852, 17.528], [7.972, 8.101, 22.784], [8.258, 6.226, 20.247], [9.121, 5.152, 21.772], [5.638, 1.999, 20.784], [1.099, 3.927, 17.009], [2.662, 2.159, 21.136], [4.842, 5.44, 20.363], [1.263, 1.912, 16.649], [2.277, 5.065, 21.615], [2.926, 0.042, 22.377], [8.43, 9.056, 20.303], [6.333, 3.921, 20.63], [7.758, 8.318, 15.265], [3.308, 9.507, 20.033], [2.163, 4.018, 18.759], [10.204, 6.812, 22.258], [4.121, 8.979, 21.847], [6.483, 7.081, 16.47], [9.487, 9.024, 18.428], [4.578, 3.7, 22.692], [5.439, 0.06, 22.338], [7.966, 3.34, 21.676], [4.54, 1.827, 15.503], [2.002, 7.291, 14.861], [1.705, 10.496, 17.026], [6.853, 2.187, 16.93], [9.333, 1.844, 21.554], [4.845, 3.6, 18.416], [0.154, 0.395, 22.165], [5.15, 7.056, 18.067], [8.363, 2.25, 18.076], [6.775, 0.16, 20.712], [1.442, 7.207, 17.401], [0.069, 5.814, 16.904], [2.824, 7.393, 22.073], [1.635, 0.263, 20.644], [7.613, 3.924, 19.078], [1.241, 6.87, 20.866], [5.746, 8.814, 20.444], [0.31, 1.93, 20.111], [10.448, 5.098, 20.15], [0.783, 8.839, 20.98], [5.852, 0.324, 18.775], [3.762, 8.078, 12.568], [2.287, 5.932, 12.415], [9.927, 7.279, 14.181], [5.115, 1.824, 12.685], [0.697, 10.272, 18.812], [2.169, 1.994, 14.337], [5.422, 0.984, 14.218], [7.079, 0.624, 14.706], [7.342, 9.895, 15.943], [8.478, 10.496, 17.193]]}, "structure_after_r2SCAN": {"cell_angstrom": [10.5, 10.5, 28.0], "elements": "O O O Si O O Si Si O O O O O O Si O O Si Si O O O Si O O Si Si Si Si O O O Si Si O O O O O O O O O Si O Si O O O O O O Si Si Si O Si O Si O Si O O Si O Si Si O O O O O O O Hf Hf O O O Hf O O O Hf O Hf Hf O O O O Hf O Hf O O Hf O Hf O Hf O O Hf O Hf O O O O O O Hf O O O O Hf Hf Hf O O O O O Hf O Hf O O O Hf Hf Hf O O Hf O Hf O O O O O O O Sr O O Sr Ge O Ge O", "tags": "0101010001001100011110011111000000101000011100110011001110000000111100112121111221111222211111112111122221221222211122112221111212112112212211211111111111", "positions_angstrom": [[1.491, 1.993, 8.838], [2.505, 4.145, 10.296], [9.067, 2.102, 5.332], [4.594, 9.154, 11.886], [9.126, 8.83, 7.49], [0.552, 3.782, 12.06], [10.117, 4.784, 8.214], [3.852, 3.66, 6.501], [1.049, 8.034, 7.556], [4.819, 8.385, 10.416], [8.272, 7.332, 5.489], [5.706, 0.946, 8.059], [7.187, 2.198, 9.724], [0.319, 10.255, 8.587], [5.2, 6.271, 7.116], [8.322, 10.027, 5.294], [3.523, 3.583, 8.061], [0.45, 0.971, 9.606], [2.194, 3.982, 11.874], [3.308, 4.066, 13.09], [8.916, 9.181, 12.0], [2.605, 4.09, 5.589], [10.39, 8.672, 8.492], [0.556, 0.05, 11.04], [9.486, 6.006, 12.183], [8.345, 2.24, 10.845], [7.59, 10.042, 11.465], [9.789, 4.672, 11.431], [1.323, 4.971, 5.963], [8.034, 4.657, 5.686], [4.728, 7.453, 6.11], [4.507, 6.543, 8.563], [7.152, 0.854, 8.81], [3.943, 8.838, 6.406], [2.459, 7.499, 10.084], [4.949, 4.838, 6.411], [10.079, 4.806, 9.811], [9.481, 3.463, 7.51], [6.614, 1.457, 5.613], [8.233, 0.871, 7.591], [0.058, 4.29, 5.224], [7.468, 10.111, 9.829], [2.379, 2.153, 11.898], [3.847, 7.861, 9.24], [1.112, 4.947, 7.591], [1.286, 8.006, 5.944], [9.697, 1.884, 10.018], [4.0, 2.017, 9.977], [4.82, 10.1, 5.979], [6.773, 6.34, 7.377], [8.522, 3.627, 11.6], [10.115, 8.147, 9.96], [9.26, 3.594, 5.892], [5.319, 1.043, 6.469], [2.816, 2.908, 9.292], [5.184, 9.108, 16.27], [3.782, 1.459, 11.462], [9.29, 6.03, 7.574], [9.034, 8.709, 5.865], [0.013, 8.662, 5.216], [8.076, 6.075, 6.493], [2.578, 8.879, 5.555], [1.52, 6.485, 5.466], [8.101, 0.973, 5.968], [6.238, 9.452, 12.081], [2.193, 7.326, 11.672], [-0.12, 9.074, 11.264], [0.901, 8.225, 12.182], [3.565, 8.89, 7.984], [4.25, 2.17, 6.073], [3.619, 10.363, 11.357], [8.013, 1.055, 11.932], [6.298, 5.201, 21.74], [7.61, 7.446, 17.539], [3.586, 5.438, 21.84], [4.074, 8.989, 18.171], [1.786, 10.02, 14.731], [2.324, 5.318, 16.477], [9.205, 3.461, 17.276], [3.702, 1.536, 21.879], [7.61, 0.087, 21.882], [4.435, 9.738, 13.649], [1.14, 3.952, 14.742], [8.4, 5.459, 17.957], [-0.176, 8.62, 16.408], [6.367, 7.129, 21.054], [0.804, 3.394, 20.271], [4.664, 7.151, 22.273], [9.884, 3.318, 21.859], [-0.47, 7.132, 18.588], [2.93, 0.344, 17.57], [2.607, 5.383, 14.398], [4.27, 6.636, 14.949], [3.139, 8.524, 14.762], [7.715, 1.097, 19.511], [2.554, 8.466, 16.788], [8.96, 8.909, 21.675], [1.98, 6.524, 18.826], [3.39, 5.192, 18.179], [6.992, 5.254, 16.475], [4.523, 1.652, 17.277], [7.426, 7.887, 22.446], [7.713, 6.011, 19.909], [8.576, 4.938, 21.434], [5.093, 1.785, 20.446], [0.602, 3.721, 16.632], [2.116, 1.945, 20.798], [4.296, 5.225, 20.025], [0.558, 1.678, 16.219], [1.732, 4.851, 21.277], [2.38, -0.173, 22.039], [7.885, 8.842, 19.965], [5.788, 3.707, 20.292], [7.24, 8.132, 14.988], [2.753, 9.282, 19.708], [1.633, 3.772, 18.411], [9.659, 6.598, 21.92], [3.575, 8.765, 21.509], [6.003, 6.871, 16.187], [8.998, 8.814, 18.122], [4.033, 3.486, 22.354], [4.894, -0.154, 22.0], [7.421, 3.125, 21.338], [4.082, 1.584, 15.296], [1.569, 7.128, 14.712], [1.194, 10.342, 16.663], [6.357, 1.979, 16.702], [8.787, 1.63, 21.216], [4.368, 3.406, 18.184], [-0.392, 0.181, 21.827], [4.635, 6.871, 17.771], [7.901, 2.065, 17.776], [6.23, -0.055, 20.374], [0.972, 7.014, 17.028], [-0.406, 5.621, 16.528], [2.279, 7.179, 21.735], [1.089, 0.049, 20.306], [7.135, 3.71, 18.78], [0.696, 6.656, 20.528], [5.2, 8.6, 20.106], [-0.249, 1.724, 19.76], [9.904, 4.884, 19.809], [0.238, 8.625, 20.642], [5.31, 0.085, 18.465], [3.465, 7.972, 12.523], [2.004, 5.838, 12.233], [9.537, 7.279, 14.07], [5.008, 1.738, 12.515], [0.197, 10.07, 18.461], [0.739, 1.691, 13.653], [5.048, 0.889, 14.041], [6.698, 0.479, 14.517], [6.837, 9.692, 15.696], [7.98, 10.272, 16.935]]}, "run_times": ["melt and quench of 2 cells with the learned potential PET-MAD, 64 runs (154 atoms): 1,842 to 5,367 s each on 4 vCPUs (AMD EPYC, Intel Xeon).", "r²SCAN relaxation, 128 runs (154 atoms): 109 to 813 s each on 16 vCPUs (AMD EPYC, Intel Xeon).", "HSE06 single point, 4 runs (154 atoms): 447 to 645 s each on 16 vCPUs (AMD EPYC)."]}